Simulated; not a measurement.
{"material": "amorphous Si₁₆Se₇₃Te₁₁", "nominal_atomic_percent": {"Se": 73.0, "Si": 16.0, "Te": 11.0}, "how_its_cells_were_made": "A learned potential (a NEP) cooled 6 melts of about 100 atoms (starting temperature 1200 K) at 0.7 K/ps, under 0.3 GPa, and another, PET-MAD, annealed them. VASP, in r²SCAN+rVV10 without spin, then relaxed each glass's atoms and volume at 0 K. The melts were cooled under a load, which was chosen to bring six trial glasses near their measured densities. So fast a quench leaves more disorder than a real glass has, and the composition may really crystallise or unmix.", "cell": "Number 6 of 6. One cell's values scatter about the glass's.", "atoms_in_the_cell": {"Se": 73, "Si": 16, "Te": 11}, "structure": {"method": "A learned potential's quench, last relaxed in r²SCAN+rVV10 by our DFT code.", "cubic_cell_side_angstrom": 14.697, "positions_angstrom": {"Se": [[1.56, 10.8, 1.5], [4.26, 12.69, 14.49], [8.46, 3.88, 8.05], [5.82, 1.35, 9.42], [5.86, 6.05, 14.08], [9.76, 9.44, 11.77], [2.5, 5.52, 4.93], [1.99, 9.78, 4.87], [8.08, 6.71, 13.6], [12.08, 11.32, 9.17], [3.5, 9.15, 13.38], [11.93, 4.52, 8.88], [3.06, 14.2, 1.28], [11.65, 2.47, 13.76], [2.67, 1.01, 11.09], [0.24, 6.77, 8.11], [10.29, 7.05, 7.25], [12.57, 6.98, 13.94], [11.27, 4.69, 1.76], [2.4, 2.05, 2.86], [3.36, 7.25, 10.21], [11.83, 1.85, 11.34], [0.08, 8.39, 11.57], [6.54, 5.21, 7.91], [1.21, 11.69, 12.53], [12.11, 10.69, 2.35], [0.04, 9.12, 0.76], [8.3, 8.44, 7.31], [0.15, 2.84, 7.9], [3.26, 13.04, 5.44], [1.68, 5.55, 0.67], [5.12, 4.29, 2.29], [1.27, 1.98, 4.94], [4.29, 4.4, 11.08], [5.0, 9.94, 7.01], [0.45, 4.79, 11.01], [6.23, 13.52, 6.96], [8.89, 0.33, 3.48], [3.81, 7.69, 2.17], [5.74, 2.12, 13.24], [11.26, 14.57, 3.8], [11.18, 5.63, 12.56], [11.87, 0.43, 0.12], [12.56, 14.11, 7.03], [13.58, 5.05, 4.99], [9.7, 14.09, 0.17], [4.89, 2.55, 5.66], [7.26, 7.2, 8.96], [0.51, 11.27, 7.55], [11.13, 7.04, 1.05], [0.91, 2.05, 13.61], [12.02, 3.36, 5.47], [11.99, 8.23, 6.16], [9.58, 12.79, 12.97], [2.96, 9.56, 9.72], [5.97, 0.73, 2.52], [7.12, 11.28, 9.57], [9.44, 14.1, 9.15], [9.5, 11.84, 6.46], [7.46, 8.44, 1.74], [5.89, 7.14, 4.89], [14.51, 12.94, 4.15], [12.28, 6.89, 4.25], [14.67, 13.96, 10.14], [8.11, 4.66, 11.75], [13.03, 11.08, 4.47], [5.43, 10.85, 3.44], [0.43, 7.1, 1.92], [7.62, 8.72, 12.34], [2.45, 3.34, 8.09], [9.87, 11.27, 2.79], [10.69, 10.69, 13.49], [3.63, 12.47, 9.62]], "Si": [[1.09, 6.84, 10.24], [1.95, 9.69, 11.78], [1.29, 11.86, 5.49], [2.81, 3.42, 5.81], [5.65, 8.6, 3.14], [3.98, 10.86, 5.18], [4.33, 5.97, 3.6], [13.73, 12.76, 8.45], [8.06, 12.68, 8.03], [10.92, 12.84, 7.93], [2.67, 11.11, 14.21], [5.99, 4.31, 12.58], [5.34, 11.83, 8.24], [4.7, 2.27, 3.37], [14.2, 4.79, 8.94], [4.64, 2.14, 11.22]], "Te": [[8.58, 1.66, 5.58], [8.27, 4.32, 4.56], [8.81, 4.01, 1.96], [0.75, 14.56, 0.26], [11.14, 6.59, 10.17], [14.36, 3.94, 0.04], [3.15, 0.15, 8.73], [12.39, 2.03, 3.22], [8.15, 2.48, 10.21], [9.08, 9.0, 3.62], [12.39, 14.14, 11.38]]}}, "density": {"method": "The volume that VASP's r²SCAN+rVV10 gave after the learned potential's quench.", "known_error": "It was about 4% under the measured density in 32 chalcogenide glasses and films.", "g_per_cm3": 3.98}, "thermal_conductivity": {"method": "Calculated by the harmonic theory of Allen and Feldman, in r²SCAN+rVV10 without spin, by our plane-wave PAW DFT code. That relaxed the cell's atoms again at its volume, to 0.003 eV/Å, and found its force constants by perturbation theory, at 300 eV and Γ. They were interpolated to 4×4×4 wavevectors, with the long-ranged forces of the Born charges. A mode's diffusivity sums its couplings to the others by the heat flux, and we gave that sum's delta function a Gaussian's standard deviation of 0.39 meV, which is four spacings of the lower half of the modes. The modes have Bose–Einstein statistics, and the structure is frozen at every temperature. Anharmonicity, the long free paths of sound waves, any electrons' heat and a film's interfaces are left out.", "known_error": "It usually reads low, and it failed its check on changes. For about 35 chalcogenide glasses and films at room temperature, it gave a median of about 0.75 of the measured value, and 0.6 to 1.15 for eight in ten. Most bulk selenides read about 0.7, as did Ge₂Sb₂Te₅, the best-measured film, while one laboratory's films and two Te-rich glasses mostly read high. It followed the changes among bulk Ge–Ga–Se glasses, but among like tellurides it did worse than assuming none. Other temperatures are unchecked, and many such glasses soften or crystallise below 600 K.", "cautions": ["Some of these results are doubtful; see the notes after them."], "at_300_k_w_per_m_k": 0.138, "along_x_y_and_z_at_300_k_w_per_m_k": [0.16, 0.133, 0.119], "by_temperature_w_per_m_k": {"100 K": 0.124, "150 K": 0.131, "200 K": 0.134, "250 K": 0.136, "300 K": 0.138, "400 K": 0.139, "500 K": 0.14, "600 K": 0.14}, "notes_on_the_results": {"cautions": ["In this cell, some interpolated modes away from Γ are imaginary, and are left out."]}}, "dielectric_response": {"method": "Perturbation theory in r²SCAN+rVV10 by our DFT code, on one shifted k-point, with the ions' part from the harmonic modes at Γ. One soft mode can dominate that part in a cell.", "known_error": "These weren't checked against measurements, and defect levels in a quenched cell's gap can inflate them. In 99 chalcogenide cells the electronic constant was a median 6% above that of a method in VASP, and the static one 9%.", "electronic_dielectric_constant": 6.91, "static_dielectric_constant": 10.3, "mean_born_charges_e": {"Se": -0.58, "Si": 2.31, "Te": 0.49}}, "run_times": ["r²SCAN+rVV10 relaxation, perturbation theory with a field and Allen–Feldman sums in our DFT code (100 atoms): 1,108 s on 16 vCPUs (AMD EPYC)."]}